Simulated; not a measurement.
{"formula": "MgAl2O4", "space_group": "P3m1", "property": "electric field gradients and quadrupole couplings", "method": {"name": "r²SCAN", "program": "dft", "known_error": "In our tests on 74 crystals, 83 quadrupole couplings of various elements lay typically 10% from the measured ones, and within 25% four times in five, though small ones can be far off."}, "notes": ["The gradients are for atoms at rest. Vzz is the tensor's principal value of largest size. A coupling is the size of eQVzz/h, for the isotope's tabulated quadrupole moment Q (Stone, IAEA, INDC(NDS)-0833, 2021). A site's number counts its element's sites in the structure's order.", "The remaining notes are on the crystal's structure and ground state.", "The gap in r²SCAN is typically 20 to 30% too narrow, by our tests."], "caution": "Some of these results are doubtful; see the notes after them.", "structure": {"cell": {"a": 5.704, "c": 14.024}, "sites": [["Mg", "1a", 0, 0, 0], ["Mg", "1a", 0, 0, 0.2421], ["Mg", "1a", 0, 0, 0.6205], ["Mg", "1b", "1/3", "2/3", 0.2851], ["Mg", "1b", "1/3", "2/3", 0.9123], ["Mg", "1c", "2/3", "1/3", 0.5771], ["Al", "1b", "1/3", "2/3", 0.6653], ["Al", "1c", "2/3", "1/3", 0.335], ["Al", "1c", "2/3", "1/3", 0.9574], ["Al", "3d", 0.1622, 0.8378, 0.4554], ["Al", "3d", 0.4972, 0.5028, 0.1214], ["Al", "3d", 0.8309, 0.1691, 0.79], ["O", "1a", 0, 0, 0.3816], ["O", "1a", 0, 0, 0.8552], ["O", "1b", "1/3", "2/3", 0.0482], ["O", "1b", "1/3", "2/3", 0.5334], ["O", "1c", "2/3", "1/3", 0.2042], ["O", "1c", "2/3", "1/3", 0.7179], ["O", "3d", 0.1634, 0.8366, 0.7129], ["O", "3d", 0.1794, 0.8206, 0.1922], ["O", "3d", 0.4932, 0.5068, 0.3796], ["O", "3d", 0.5191, 0.4809, 0.8681], ["O", "3d", 0.813, 0.187, 0.0434], ["O", "3d", 0.847, 0.153, 0.5282]], "relaxed_in": "r²SCAN", "starting_structure": "a calculated one from the Materials Project"}, "values": {"sites": {"Mg1": {"Vzz_1e21_V_per_m2": 1.07, "asymmetry": 0.0, "isotope": "25Mg", "quadrupole_coupling_size_MHz": 5.15, "highest_NQR_line_MHz": 1.54}, "Mg2": {"Vzz_1e21_V_per_m2": 0.149, "asymmetry": 0.0, "isotope": "25Mg", "quadrupole_coupling_size_MHz": 0.715, "highest_NQR_line_MHz": 0.214}, "Mg3": {"Vzz_1e21_V_per_m2": -0.54, "asymmetry": 0.0, "isotope": "25Mg", "quadrupole_coupling_size_MHz": 2.6, "highest_NQR_line_MHz": 0.78}, "Mg4": {"Vzz_1e21_V_per_m2": -0.68, "asymmetry": 0.0, "isotope": "25Mg", "quadrupole_coupling_size_MHz": 3.26, "highest_NQR_line_MHz": 0.979}, "Mg5": {"Vzz_1e21_V_per_m2": -0.32, "asymmetry": 0.0, "isotope": "25Mg", "quadrupole_coupling_size_MHz": 1.52, "highest_NQR_line_MHz": 0.457}, "Mg6": {"Vzz_1e21_V_per_m2": 0.37, "asymmetry": 0.0, "isotope": "25Mg", "quadrupole_coupling_size_MHz": 1.77, "highest_NQR_line_MHz": 0.532}, "Al1": {"Vzz_1e21_V_per_m2": -0.005, "asymmetry": 0.0, "Vzz_axis": "along c (towards a neighbouring O)", "isotope": "27Al", "quadrupole_coupling_size_MHz": 0.018, "highest_NQR_line_MHz": 0.005}, "Al2": {"Vzz_1e21_V_per_m2": -0.31, "asymmetry": 0.0, "Vzz_axis": "along c (towards a neighbouring O)", "isotope": "27Al", "quadrupole_coupling_size_MHz": 1.11, "highest_NQR_line_MHz": 0.334}, "Al3": {"Vzz_1e21_V_per_m2": -0.93, "asymmetry": 0.0, "Vzz_axis": "along c", "isotope": "27Al", "quadrupole_coupling_size_MHz": 3.29, "highest_NQR_line_MHz": 0.987}, "Al4": {"Vzz_1e21_V_per_m2": 1.3, "asymmetry": 0.22, "Vzz_axis": "towards a neighbouring O", "isotope": "27Al", "quadrupole_coupling_size_MHz": 4.62, "highest_NQR_line_MHz": 1.37}, "Al5": {"Vzz_1e21_V_per_m2": 1.98, "asymmetry": 0.18, "Vzz_axis": "towards a neighbouring O", "isotope": "27Al", "quadrupole_coupling_size_MHz": 7.03, "highest_NQR_line_MHz": 2.1}, "Al6": {"Vzz_1e21_V_per_m2": -0.82, "asymmetry": 0.19, "Vzz_axis": "at 65° to its shortest bond (to O)", "isotope": "27Al", "quadrupole_coupling_size_MHz": 2.89, "highest_NQR_line_MHz": 0.861}, "O1": {"Vzz_1e21_V_per_m2": -1.14, "asymmetry": 0.0, "isotope": "17O", "quadrupole_coupling_size_MHz": 0.703, "highest_NQR_line_MHz": 0.211}, "O2": {"Vzz_1e21_V_per_m2": -0.81, "asymmetry": 0.0, "isotope": "17O", "quadrupole_coupling_size_MHz": 0.501, "highest_NQR_line_MHz": 0.15}, "O3": {"Vzz_1e21_V_per_m2": -1.36, "asymmetry": 0.0, "isotope": "17O", "quadrupole_coupling_size_MHz": 0.839, "highest_NQR_line_MHz": 0.252}, "O4": {"Vzz_1e21_V_per_m2": 3.92, "asymmetry": 0.0, "isotope": "17O", "quadrupole_coupling_size_MHz": 2.43, "highest_NQR_line_MHz": 0.729}, "O5": {"Vzz_1e21_V_per_m2": 3.85, "asymmetry": 0.0, "isotope": "17O", "quadrupole_coupling_size_MHz": 2.38, "highest_NQR_line_MHz": 0.715}, "O6": {"Vzz_1e21_V_per_m2": -1.33, "asymmetry": 0.0, "isotope": "17O", "quadrupole_coupling_size_MHz": 0.822, "highest_NQR_line_MHz": 0.247}, "O7": {"Vzz_1e21_V_per_m2": -3.89, "asymmetry": 0.85, "isotope": "17O", "quadrupole_coupling_size_MHz": 2.41, "highest_NQR_line_MHz": 0.652}, "O8": {"Vzz_1e21_V_per_m2": -2.76, "asymmetry": 0.7, "isotope": "17O", "quadrupole_coupling_size_MHz": 1.71, "highest_NQR_line_MHz": 0.476}, "O9": {"Vzz_1e21_V_per_m2": -4.52, "asymmetry": 0.96, "isotope": "17O", "quadrupole_coupling_size_MHz": 2.8, "highest_NQR_line_MHz": 0.746}, "O10": {"Vzz_1e21_V_per_m2": -1.6, "asymmetry": 0.32, "isotope": "17O", "quadrupole_coupling_size_MHz": 0.99, "highest_NQR_line_MHz": 0.291}, "O11": {"Vzz_1e21_V_per_m2": -1.55, "asymmetry": 0.55, "isotope": "17O", "quadrupole_coupling_size_MHz": 0.962, "highest_NQR_line_MHz": 0.274}, "O12": {"Vzz_1e21_V_per_m2": -3.34, "asymmetry": 0.42, "isotope": "17O", "quadrupole_coupling_size_MHz": 2.07, "highest_NQR_line_MHz": 0.601}}}, "ground_state": {"method": "r²SCAN", "program": "dft", "energy_above_hull_meV_per_atom": 25, "magnetic_order": "none"}, "notes_on_the_results": {"notes": ["By Löwdin's projections, Al3's p orbital along the axis of Vzz holds 0.43 electrons, and the two across it 0.44 each on average; Al4's p orbital along the axis of Vzz holds 0.42 electrons, and the two across it 0.44 each on average; Al5's p orbital along the axis of Vzz holds 0.42 electrons, and the two across it 0.44 each on average. These counts move charge from anions to cations, so they compare only between sites with like neighbours, and to about 0.03 electron. In our tests an imbalance of under 0.2 electron followed the gradient poorly.", "Where the asymmetry is near 1, Vzz's sign and axis say little.", "The remaining notes are on the crystal's structure and ground state.", "The crystal lies 25 meV per atom above another structure of this formula, a measured one (COD 9005807) in space group Fd-3m."]}, "run_times": {"this_property": ["r²SCAN single point with electric field gradients (42 atoms, 144 k-points): 14 s on 16 vCPUs (AMD EPYC).", "r²SCAN single point (42 atoms, 144 k-points): 22 s on 16 vCPUs (AMD EPYC).", "Together these used 9.6 vCPU-minutes."]}}